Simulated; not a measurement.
{"formula": "GdAlO3", "space_group": "Pnma", "property": "infrared spectrum", "method": {"name": "PBEsol, from the harmonic vibrations at Γ and the Born charges", "program": "dft", "known_error": "In our tests of r²SCAN on 200 measured infrared and Raman lines of 41 crystals, half of the frequencies were within 1.6% and nine in ten within 7%, soft ones worst, but no intensity was compared with a measurement; none of those tests was in PBEsol."}, "notes": ["By symmetry, the optical modes are 7Ag + 5B1g + 7B2g + 5B3g, seen in Raman spectra alone; 9B1u + 7B2u + 9B3u, seen in infrared spectra alone; and 8Au, seen in neither.", "The lines are at their harmonic, transverse frequencies. Stability away from Γ wasn't calculated. Only some are described one by one, mostly the strongest. Intensities are areas, averaged over directions and for a mole of the formula as it's written. A relative one has the largest as 100, and is null where symmetry forbids the line. Brackets give the direction of the field that is absorbed. Only the main shares of the kinetic energy are given. A line with no motion named may still stretch bonds.", "The remaining notes are on the crystal's structure and ground state.", "The gap in r²SCAN is typically 20 to 30% too narrow, by our tests.", "r²SCAN can choose the wrong magnetic order, or give one to a crystal that really has none."], "caution": "Some of these results are doubtful; see the notes after them.", "values": {"infrared_active_lines": 25, "strongest_line_cm-1": 425, "its_intensity_km_per_mol": 780, "total_intensity_km_per_mol": 4358, "highest_polar_longitudinal_frequency_cm-1": 725, "lines": [{"frequency_cm-1": 95, "symmetry": "Au", "relative_intensity": null, "raman_active": false, "kinetic_energy": "Gd 95%"}, {"frequency_cm-1": 198, "symmetry": "B2u (∥ b)", "relative_intensity": 50, "raman_active": false, "kinetic_energy": "O 54%, Gd 30%, Al 16%"}, {"frequency_cm-1": 202, "symmetry": "B1u (∥ c)", "relative_intensity": 54, "raman_active": false, "kinetic_energy": "O 51%, Gd 31%, Al 18%"}, {"frequency_cm-1": 204, "symmetry": "B3u (∥ a)", "relative_intensity": 51, "raman_active": false, "kinetic_energy": "O 48%, Gd 33%, Al 18%"}, {"frequency_cm-1": 425, "symmetry": "B3u (∥ a)", "relative_intensity": 100, "raman_active": false, "kinetic_energy": "Al 60%, O 39%", "motion": "stretches Al–O"}, {"frequency_cm-1": 426, "symmetry": "B2u (∥ b)", "relative_intensity": 95, "raman_active": false, "kinetic_energy": "Al 53%, O 47%", "motion": "stretches Al–O"}, {"frequency_cm-1": 428, "symmetry": "B1u (∥ c)", "relative_intensity": 64, "raman_active": false, "kinetic_energy": "O 55%, Al 45%"}, {"frequency_cm-1": 454, "symmetry": "B1u (∥ c)", "relative_intensity": 42, "raman_active": false, "kinetic_energy": "O 66%, Al 34%", "motion": "stretches Al–O"}, {"frequency_cm-1": 635, "symmetry": "B2u (∥ b)", "relative_intensity": 20, "raman_active": false, "kinetic_energy": "O 90%", "motion": "stretches Al–O"}, {"frequency_cm-1": 723, "symmetry": "B3g", "relative_intensity": null, "raman_active": true, "kinetic_energy": "O 100%", "motion": "stretches Al–O"}], "all_absorbing_lines_cm-1": [125, 127, 198, 202, 204, 250, 323, 332, 363, 367, 399, 415, 425, 426, 428, 454, 476, 480, 530, 535, 607, 618, 635, 638, 647], "their_relative_intensities": [1, 2, 50, 54, 51, 0, 1, 1, 8, 9, 2, 6, 100, 95, 64, 42, 9, 11, 2, 1, 0, 18, 20, 0, 12]}, "structure": {"cell": {"a": 5.307, "b": 7.444, "c": 5.247}, "sites": [["Gd", "4c", 0.0397, 0.25, 0.491], ["Al", "4a", 0, 0, 0], ["O", "4c", 0.4849, 0.25, 0.5742], ["O", "8d", 0.2147, 0.5394, 0.7152]], "relaxed_in": "r²SCAN", "starting_structure": "a measured one from the Crystallography Open Database"}, "ground_state": {"method": "r²SCAN", "program": "dft", "energy_above_hull_meV_per_atom": 0, "magnetic_order": "antiferromagnetic"}, "notes_on_the_results": {"notes": ["Perturbation theory here doesn't take r²SCAN with spin, so the crystal was relaxed again in PBEsol. These results are for that crystal, and the structure that is given is the one from which it began. The new cell is 0.6% smaller, and its gap on the k-mesh is 3.49 eV.", "The second strongest line, at 426 cm⁻¹, is 95% as strong as the strongest, so a small error could make them change places.", "The Born charges, as means over directions and each element's atoms, are 4.11 for Gd, 2.98 for Al and −2.36 for O."]}, "run_times": {"this_property": ["PBEsol single point, 2 runs (20 atoms, spin-polarised): 57 s (54 k-points) and 2.0 min (200 k-points) on 4 vCPUs (Intel Xeon).", "PBEsol relaxation (20 atoms, 54 k-points, spin-polarised, 7 steps): 70 s on 16 vCPUs (Intel Xeon).", "PBEsol single point with band energies, 3 runs (20 atoms, 200 k-points, spin-polarised): from 23 s (bands at 21 k-points) to 51 s (bands at 81 k-points) on 16 vCPUs, summing to 1.9 min.", "PBEsol DFPT Γ-point phonons, permittivity and Born charges with their ground state (20 atoms, 54 k-points, 96-point k-mesh for the field's response in a reduced basis, spin-polarised): 7.3 min on 16 vCPUs (Intel Xeon).", "Together these used 3.0 vCPU-hours."]}}